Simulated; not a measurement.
{"formula": "URu2Al10", "space_group": "Cmcm", "property": "Bader charges", "method": {"name": "r²SCAN, with Bader's analysis of the density", "program": "our DFT code", "known_error": "In our tests on over 100 crystals, our DFT code's and VASP's mean charges of an element differed by 0.01 e in the median, and by about 0.3 e at most, in perchlorates, where our DFT code's match a calculation with all the electrons."}, "notes": ["Sites are numbered by element in the order of the structure's list, and are given only where an element's atoms differ by 0.05 e or more.", "A Bader charge is not an oxidation state: in a salt it's usually smaller, and in an alloy it also counts how the atoms share the space.", "Our own script averages the atoms' charges, and gives any maximum of the density on a bond between two like atoms of a non-metal or metalloid to those atoms.", "Electrons between the atoms, as in an electride, count as an atom's unless the density has a maximum there.", "The values leave out spin–orbit coupling.", "The remaining notes are on the crystal's structure and ground state.", "A partly filled 5f shell has several states in r²SCAN, and a calculation can end in one that is up to 0.1 eV per atom above the lowest, with another gap and another ranking of the magnetic orders. In our tests, r²SCAN's volumes for metals with moments on uranium ran from 4% too small to 7% too large.", "DFT can miss strong correlation in the 5f bands of uranium, so the real states at the Fermi level may be quite different.", "r²SCAN can give a metal moments that are too large, or that the real one lacks, and can choose the wrong order."], "caution": "The crystal's structure or ground state is in some doubt; see the notes after the results.", "values": {"mean_charges_e": {"U": 1.2, "Ru": -5.2, "Al": 0.92}, "charges_of_unlike_sites_e": {"Al1": 1.2, "Al2": 0.85, "Al3": 0.87, "Al4": 0.68, "Al5": 1.0}, "mean_basin_volumes_Å3": {"U": 22.2, "Ru": 36.0, "Al": 11.5}}, "structure": {"cell": {"a": 8.999, "b": 10.261, "c": 9.069}, "sites": [["U", "4c", 0, 0.1209, 0.25], ["Ru", "8d", 0.25, 0.25, 0], ["Al", "8e", 0.2251, 0, 0], ["Al", "8f", 0, 0.1583, 0.6005], ["Al", "8f", 0, 0.3769, 0.0513], ["Al", "8g", 0.1503, 0.6304, 0.25], ["Al", "8g", 0.2273, 0.3651, 0.25]], "relaxed_in": "r²SCAN", "starting_structure": "a calculated one from the Materials Project"}, "ground_state": {"method": "r²SCAN", "program": "our DFT code", "energy_above_hull_meV_per_atom": 0, "magnetic_order": "antiferromagnetic"}, "notes_on_the_results": {"notes": ["The remaining notes are on the crystal's structure and ground state.", "The ground state's moments on uranium are the spins alone, without the orbital moments that spin–orbit coupling brings. The real moments on uranium, and their order, may be quite different, and in many such metals they vanish."]}, "run_times": {"this_property": ["Our DFT code, r²SCAN single point with Bader charges (52 atoms, 120 k-points, spin-polarised): 5.1 min on 16 vCPUs (AMD EPYC)."]}}